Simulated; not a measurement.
{"formula": "Pt2Si", "space_group": "I4/mmm", "property": "relaxed structure and ground state", "method": {"name": "r²SCAN+D4", "program": "dft", "in_general": "The crystal is relaxed with density functional theory in a plane-wave PAW code, using r²SCAN+D4, with spin. That is r²SCAN, a meta-GGA functional, with the D4 correction for dispersion forces. DFT starts from a learned potential's guess (PET-MAD or PET-OMat) where that lies near the starting structure, and from the starting structure too where the guess goes far. A few collinear magnetic orders are tried wherever a moment survives, and the relaxation keeps the starting symmetry unless such an order lowers it. All this is at 0 K, for perfectly ordered crystals, without zero-point energy, spin–orbit coupling or a Hubbard U. D4 adds an attraction between pairs of atoms, whose strength goes by their elements, their numbers of neighbours and their estimated charges, and a term for triples. For many elements the pairs' strength can change abruptly with the number of neighbours, which put steps of up to 40 meV per atom in the energies of their measured crystals as we scaled the cells. Such steps turned up with Be, Na, Mg, K, Ca, Cr, Mn, Fe, Co, Ni, Rb, Sr, Tc, Ru, Pd, In, Sn, Cs, Ba, Eu, Re, Os, Tl and Pb, though seldom with some of them. Smaller ones, of up to about 7 meV per atom, also turned up with some of the other elements, most often Mo and W."}, "structure": {"cell": {"a": 3.937, "c": 5.93}, "sites": [["Pt", "4d", 0, 0.5, 0.25], ["Si", "2a", 0, 0, 0]], "relaxed_in": "r²SCAN+D4", "starting_structure": "a measured one from the Crystallography Open Database", "before_relaxation": {"space_group": "I4/mmm", "cell": {"a": 3.948, "c": 5.963}, "sites": [["Pt", "4d", 0, 0.5, 0.25], ["Si", "2a", 0, 0, 0]]}}, "values": {"volume_Å3_per_atom": 15.32, "density_g_per_cm3": 15.12, "formation_energy_eV_per_atom": -0.774, "band_gap_eV": 0.0, "magnetic_order": "none"}, "measured": ["Measured at an unlisted temperature: a = 3.948 Å and c = 5.963 Å (Zeitschrift für Metallkunde 69, 524, 1978; COD 1539010). The relaxed volume is 1.1% smaller."], "notes_on_the_results": {"notes": ["Relaxed Pt₂Si: space group I4/mmm, 3 atoms in the primitive cell, 15.32 Å³ per atom, 15.12 g/cm³", "Neighbours: Pt has 4 Si at 2.46 Å and 6 Pt (4 at 2.78 and 2 at 2.96 Å). Si has 8 Pt at 2.46 Å [cube]. The shortest Si–Si distance is 3.94 Å.", "Formation energy: −0.774 eV per atom, from fcc Pt (space group Fm-3m) and Si (space group Fd-3m).", "Magnetism: no moments. No lower state came from starting with parallel spins.", "Band gap (r²SCAN+D4): none, so it is a metal. The density of states at the Fermi level, averaged over about 0.1 eV, is 0.23 per eV per atom."]}, "run_times": {"this_calculation": ["r²SCAN+D4 single point, 4 runs (3 atoms): from 3 s (200 k-points, spin-polarised) to 4 s (9×9×9 k-mesh, spin-polarised, light settings) on 4 vCPUs (AMD EPYC), summing to 13 s.", "r²SCAN+D4 relaxation (3 atoms, 800 k-points, 8 steps): 5 s on 4 vCPUs (AMD EPYC).", "r²SCAN+D4 relaxation (3 atoms, 17×17×17 k-mesh, 6 steps): 8 s on 16 vCPUs (AMD EPYC).", "r²SCAN+D4 single point with band energies (3 atoms, 10×10×10 k-mesh, bands at 424 k-points): 5 s on 4 vCPUs (AMD EPYC).", "Together these used 3.7 vCPU-minutes."]}}